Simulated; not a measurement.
{"formula": "Dy3CoGaS7", "space_group": "P6_3", "property": "phonon spectrum", "method": {"name": "harmonic phonons by finite displacements in r²SCAN", "program": "Our DFT code for the forces and phonopy 4.13 for the interpolation, with our own scripts for the force constants and sums"}, "notes": ["The force constants are from frozen waves at 8 distinct wavevectors, on a superlattice that is at least 12 Å across.", "Its magnetic state has less symmetry than its space group, as has any distortion that comes with it, which can split modes, and where it makes two kinds of one named point, the softer is listed.", "The LO–TO splitting is from Born charges and ε∞ found by perturbation theory in our DFT code with PBEsol+U, on the crystal as relaxed in PBEsol+U, with a U of 3.32 eV on Co, so the longitudinal modes and the highest frequency are less sure than the rest.", "The optical frequencies at Γ are without the shift of the longitudinal modes.", "The zone's boundary is listed only where a wave doubles the cell.", "The dispersion's lines are in the reciprocal axes of the conventional cell, and run from Γ up to the wave that doubles the primitive cell. A point with * is interpolated, which is least sure for the lowest branches, and can make a real mode imaginary. At ζ = 0 the longitudinal modes have their shift for that direction. The moments make some equivalent directions unlike. Each line is only one of those, and its indices don't say which.", "A negative frequency is an imaginary one.", "Our tests of these vibrations against measurement had no crystal with a partly filled 4f shell in the core.", "The remaining notes are on the crystal's structure and ground state.", "Dy is calculated as trivalent, with its 4f electrons held in the core, so their moment and levels are left out. Its PAW file is pslibrary's, regenerated with an added f projector that was set by agreement with VASP.", "r²SCAN can choose the wrong magnetic order, or give one to a crystal that really has none."], "caution": "Some of these results are doubtful; see the notes after them.", "values": {"has_imaginary_modes": null, "most_imaginary_frequency_cm-1": null, "most_imaginary_at": null, "highest_frequency_cm-1": null, "optical_frequencies_at_gamma_cm-1": null, "highest_longitudinal_frequency_at_gamma_cm-1": null, "frequencies_at_zone_boundary_cm-1": null, "dispersion_cm-1": null, "density_of_states": null, "mean_frequency_cm-1": null, "zero_point_energy_meV_per_atom": null, "vibrational_entropy_J_per_K_mol_atoms": null, "isochoric_heat_capacity_J_per_K_mol_atoms": null}, "structure": {"cell": {"a": 9.579, "c": 6.138}, "sites": [["Dy", "6c", 0.1559, 0.377, 0], ["Co", "2a", 0, 0, 0.173], ["Ga", "2b", "1/3", "2/3", 0.5735], ["S", "2b", "1/3", "2/3", 0.2082], ["S", "6c", 0.0881, 0.5674, 0.7312], ["S", "6c", 0.1028, 0.2358, 0.4081]], "relaxed_in": "r²SCAN", "starting_structure": "a calculated one from the Materials Project"}, "ground_state": {"method": "r²SCAN", "program": "our DFT code", "energy_above_hull_meV_per_atom": 26, "magnetic_order_without_4f_moments": "antiferromagnetic", "kind_of_order_is_decided_in_this_method": false}, "notes_on_the_results": {"notes": ["Harmonic force constants are symmetric, but those from this crystal's frozen waves depart from that by up to 1.5 eV/Å², where under 0.01 is usual. So the waves' forces are unsound, perhaps because the electrons didn't keep one state as the atoms moved, and they don't show whether the crystal would distort. None of the spectrum's numbers counts as a value.", "There are imaginary modes at 4 of the 8 wavevectors that were calculated. The lowest calculated mode is 385i cm⁻¹ at M. It has 44% of its kinetic energy on S, 40% on Co and 15% on Dy. Co moves furthest.", "The sums over the modes don't count as values, since they need every mode to be real. With every imaginary mode, which is 1.8% of all, taken as a real one of the same size, the sums over the zone give a mean frequency of 197 cm⁻¹, a zero-point energy of 36.7 meV per atom, and at 298 K an entropy of 31.3 and a heat capacity of 22.8 J/(K·mol of atoms). The lowest gap in the spectrum runs from 319 to 356 cm⁻¹.", "In a magnet with a gap, an imaginary mode of over half the spectrum's highest frequency may mean that the electrons' calculated state is itself unstable, or nearly so, to another order of charges or orbitals. Its size may then be far off, and it needn't show that the real crystal distorts.", "The forces are those of its calculated antiferromagnetic order at 0 K.", "The remaining notes are on the crystal's structure and ground state.", "In its magnetic order, a distortion shifts atoms by up to 0.02 Å, which is averaged out in the structure that is given.", "Without a U, the gap in r²SCAN of a compound with moments on an open d shell can be several times too narrow."], "on_the_method": {"known_error": "This calculation's forces are unsound, so the errors that the method had in our tests don't apply to it."}}, "run_times": {"this_property": ["Our DFT code, r²SCAN single point, 325 runs (spin-polarised): from 4.4 min (48 atoms, 64 k-points) to 48 min (96 atoms, 32 k-points) on 16 vCPUs, summing to 92 h.", "Our DFT code, PBEsol+U single point, 4 runs (48 atoms, 12 k-points, spin-polarised): 70 s to 12 min each on 16 vCPUs (AMD EPYC), summing to 23 min.", "Our DFT code, PBEsol+U search for the lowest filling of the orbitals, 2 runs (48 atoms, 4 k-points, spin-polarised, light settings): 2.0 to 7.2 min each on 16 vCPUs (AMD EPYC).", "Our DFT code, PBEsol+U relaxation, 4 runs (48 atoms, spin-polarised): from 3.3 min (12 k-points, 2 steps) to 16 min (48 k-points, 2 steps) on 16 vCPUs (AMD EPYC), summing to 37 min.", "Our DFT code, PBEsol+U single point with band energies, 2 runs (48 atoms, 48 k-points, spin-polarised): 6.8 min (bands at 21 k-points) and 12 min (bands at 61 k-points) on 16 vCPUs (AMD EPYC).", "Our DFT code, PBEsol+U DFPT permittivity and Born charges with their ground state (48 atoms, 24 k-points, spin-polarised): 4.0 h on 32 vCPUs (Intel Xeon).", "phonopy, phonon spectrum and thermal properties from given force constants (24 atoms): 7 s on 4 vCPUs (AMD EPYC).", "phonopy, phonon density of states from given force constants (24 atoms): 3 s on 4 vCPUs (AMD EPYC).", "phonopy, phonon dispersion from given force constants (24 atoms): 2 s on 4 vCPUs (AMD EPYC).", "Together these used 1630 vCPU-hours."]}}